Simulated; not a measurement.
{"formula": "P", "space_group": "P2/m", "property": "Bader charges", "method": {"name": "r²SCAN+rVV10, with Bader's analysis of the density", "program": "our DFT code", "known_error": "In our tests on over 100 crystals, our DFT code's and VASP's mean charges of an element differed by 0.01 e in the median, and by about 0.3 e at most, in perchlorates, where our DFT code's match a calculation with all the electrons."}, "notes": ["A Bader charge is not an oxidation state: in a salt it's usually smaller, and in an alloy it also counts how the atoms share the space.", "Our own script averages the atoms' charges, and gives any maximum of the density on a bond between two like atoms of a non-metal or metalloid to those atoms."], "caution": "The crystal's structure or ground state is in some doubt; see the notes after the results.", "values": {"mean_charges_e": {"P": 0.0}, "mean_basin_volumes_Å3": {"P": 20.2}}, "structure": {"cell": {"a": 4.509, "b": 3.294, "c": 5.604, "beta": 103.94}, "sites": [["P", "2m", 0.0298, 0, 0.306], ["P", "2n", 0.3572, 0.5, 0.3055]], "relaxed_in": "r²SCAN+rVV10", "starting_structure": "a calculated one from the Alexandria database"}, "ground_state": {"method": "r²SCAN+rVV10", "program": "our DFT code", "energy_above_hull_meV_per_atom": 14, "magnetic_order": "none"}, "notes_on_the_results": {"notes": ["The remaining notes are on the crystal's structure and ground state.", "The crystal lies 14 meV per atom above another structure of this formula, in space group P2/c.", "In r²SCAN+rVV10, a gap as narrow as this crystal's is often half the real one, or less."]}, "run_times": {"this_property": ["Our DFT code, r²SCAN+rVV10 single point with Bader charges (4 atoms, 480 k-points): 7 s on 4 vCPUs (AMD EPYC)."]}}